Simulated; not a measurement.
{"formula": "Y8BSe4S3", "space_group": "R-3m", "property": "orbital make-up of the electronic states", "method": {"name": "r²SCAN, with Löwdin's projections of the states", "program": "our DFT code", "known_error": "In our tests on 61 crystals, our DFT code and VASP agreed within 0.05 eV on a centre and 1 point on a share nine times in ten, but another choice of orbitals often changes a share by 10 to 60% of itself, and typically moves a centre by 0.1 eV, or by 0.3 for an early metal's d and 0.7 for a metal's p."}, "notes": ["Our DFT code projects the states on free atoms' orbitals, made orthogonal by Löwdin's method, and our own script averages over energy, so counts and shares are approximate.", "A shell's centre is the mean energy of the middle 80% of its filled states, over all its element's atoms, and its marks are the means around their 10% and 90% points. Its count includes its share of the bonds, so a formally empty shell has one too.", "Energies are from the Fermi level, and states are counted down to −17 eV. A shell may have gaps between its marks, so its centre is a mean and needn't be a level. Weight in a distant band can pull a mark far out, and the centre too.", "Densities of states are of both spins, and are converged to about 5%, except beside narrow peaks and in dips. Those at the Fermi level are averaged over about 0.1 eV, so beside a steep edge they take in its tail.", "The rest of the states lies in shells that aren't named, such as most elements' outer s, or in no orbital, as between the atoms. Most metals' empty p shells aren't projected on, so their neighbours' counts and shares take in part of that weight.", "The d shell of Y is wide enough to take in part of the neighbours' states, so its weight in the filled states and at the Fermi level can be too high.", "These states are calculated without spin–orbit coupling, which would split Se 4p."], "structure": {"cell": {"a": 7.921, "c": 19.849}, "sites": [["Y", "6c", 0, 0, 0.2571], ["Y", "18h", 0.1563, 0.8437, 0.0733], ["B", "3a", 0, 0, 0], ["Se", "3b", 0, 0, 0.5], ["Se", "9d", 0.5, 0, 0.5], ["S", "9e", 0.5, 0, 0]], "relaxed_in": "r²SCAN", "starting_structure": "a calculated one from the Alexandria database"}, "values": {"filled_shells": {"Y 4d": {"electrons_per_atom": 2.1, "centre_eV": null, "lower_mark_eV": null, "upper_mark_eV": -0.4}, "B 2p": {"electrons_per_atom": 2.7, "centre_eV": -1.6, "lower_mark_eV": -2.2, "upper_mark_eV": -1.1}, "Se 4p": {"electrons_per_atom": 4.7, "centre_eV": -4.68, "lower_mark_eV": -6.0, "upper_mark_eV": -3.6}, "S 3p": {"electrons_per_atom": 4.6, "centre_eV": -5.48, "lower_mark_eV": -6.4, "upper_mark_eV": -4.4}}, "states_at_the_fermi_level_per_eV_per_atom": 0.28, "mean_states_per_eV_per_atom_in_ranges_from_the_fermi_level": {"−1.5 to 0 eV": 0.26, "−0.3 to 0 eV": 0.31, "0 to 0.3 eV": 0.3, "0 to 1.5 eV": 0.48}, "shares_at_the_fermi_level_percent": {"Y 4d": 84, "Se 4p": 5, "S 3p": 3, "B 2p": 2, "the rest": 6}, "states_at_the_fermi_level_per_eV_per_atom_of_its_element": {"Y 4d": 0.47, "B 2p": 0.079, "Se 4p": 0.061, "S 3p": 0.042}}, "ground_state": {"method": "r²SCAN", "program": "our DFT code", "energy_above_hull_meV_per_atom": 0, "magnetic_order": "none"}, "notes_on_the_results": {"notes": ["Part of Y 4d lies far down, among the s bands, which pull its lower mark down to −10.2 eV, and can pull its centre too, which comes out at −3.60 eV, so neither is given as a value.", "Within 1.5 eV of the Fermi level the density of states, per eV and atom and averaged over about 0.1 eV, is highest (0.84) at the lower end of that range. Within 1.5 eV of the Fermi level it is lowest (0.12) at −1.25 eV."]}, "run_times": {"this_property": ["Our DFT code, r²SCAN single point with density of states (16 atoms, 6×6×6 k-mesh, 10×10×10 k-mesh for the density of states): 32 s on 16 vCPUs (AMD EPYC)."]}}